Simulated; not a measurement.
{"material": "amorphous SiO₂/largely crystalline HfO₂ with an oxide layer of 75% Mo and 25% Ta", "family": "dipole layers between amorphous silica and largely crystalline hafnia", "design": {"dopant": "Ta", "codopant": "Mo", "share": 75}, "added_cations_1e14_per_cm2": {"Mo": 5.44, "Ta": 1.81}, "method": "Learned potentials made this structure. NEP89 quenched the two films, and PET-MAD relaxed them, and then, with every mass set to 25 u, melted the middle of the stack at 5000 K, held it at 3200 K for 4.5 ps, cooled it to 1400 K in 9 ps and then to 100 K, and relaxed it. r²SCAN at 500 eV (PAW, Γ point, dipole correction) then relaxed it for up to 12 steps, towards 0.12 eV/Å. Atoms tagged 0 stayed where the potentials put them, and those tagged 2 moved as one body. The undoped stacks' and crystalline oxides' values were calculated beforehand in the DFT code, with the same PAW files. A threshold shift is the vacuum step of a blank, which is the same stack with a layer of HfO₂, less this stack's.", "check_against_measurements": "This method missed its check: for six elements, differences between mean shifts were 0.32 V off, where 0.25 was allowed and predicting no change gives 0.44. That supports a large change's direction, and not its size. The other quantities are unchecked. No measured shift was compared for Mo.", "limits": "There is no silicon channel, gate metal or fixed charge, and the layer was put at the interface by hand. The potentials have no explicit long-range electrostatics. PET-MAD's energies favour large dipoles more than r²SCAN's do, so it probably exaggerates differences between layers. The slab's free faces can set its gap. The melt's height is fixed by an assumed volume for each oxide, which the added thickness mostly repeats.", "note": "This is one small glass. Its step scatters from glass to glass by 0.6 to 1.2 V, depending on the layer, so only the mean of many is a prediction. A state's shares are as the DFT code divides it among the atoms, and another division would give other shares.", "zero_of_the_shifts": "The blank only adds HfO₂ to HfO₂, which should shift nothing, yet its vacuum step lies 0.26 ± 0.05 V from that of the stack with no layer, for an unknown cause. So the zero of these shifts is unsure by about that much, and those from the blank were mostly more negative than the measured ones.", "threshold_shift_of_all_cells_V": {"mean": -0.42, "standard_error": 0.08, "cells": 127, "mean_from_the_stack_with_no_layer": -0.156}, "r2SCAN": {"vacuum_step_hafnia_less_silica_eV": -1.918, "slab_gap_eV": 2.593, "highest_filled_state_shares": {"O": 0.95, "Si": 0.01, "Hf": 0.03, "Mo": 0.01, "Ta": 0.01}, "lowest_empty_state_shares": {"O": 0.38, "Si": 0.01, "Hf": 0.01, "Mo": 0.58, "Ta": 0.02}, "threshold_shift_V": 1.144, "largest_force_left_eV_per_angstrom": 0.115, "dopants": {"Mo": {"effective_coordination_number": 4.0, "oxygen_bond_angstrom": 1.792, "share_of_its_oxygens_on_Si": 0.12, "share_of_its_oxygens_on_Hf": 0.48}, "Ta": {"effective_coordination_number": 4.48, "oxygen_bond_angstrom": 1.903, "share_of_its_oxygens_on_Si": 0.0, "share_of_its_oxygens_on_Hf": 0.8}}, "Si_O_Si_bridges": 45, "oxygens_on_one_Si": 6, "O_O_bonds": 0}, "structure_from_the_learned_potentials": {"cell_angstrom": [10.5, 10.5, 31.0], "elements": "O O O O O O Si O O O O Si O Si O O O O O O Si Si O O O Si O O Si Si O O Si O O O Si Si O O O Si O Si O Si O O O O O Si Si Si O O Si Si O Si O Si O Si O O O Si O O O Si O O O Hf O O O Hf Hf Hf O O O Hf Hf O O O O O O O O O O O Hf O O Hf O Hf O Hf O O Hf Hf O O Hf O O Hf Hf Hf O O O O O Hf Hf Hf O O O O O O Hf O O O Hf Hf O O Hf Hf O O O O O Mo O O O Mo O O O O Mo O O Ta O O O O Mo O O O O O Mo O O Ta Mo", "tags": "1000110101101101010001000110101111010011010010111001100011011011001000101211222212112122121222211111122121122121211221122221211112122112111222121111111111111111111111111111111", "positions_angstrom": [[0.038, 5.245, 12.862], [0.661, 9.747, 8.372], [6.392, 0.08, 6.107], [7.056, 6.276, 7.996], [9.183, 1.143, 11.946], [6.56, 4.487, 9.855], [3.548, 4.322, 8.618], [0.936, 0.596, 13.158], [1.014, 5.761, 5.749], [2.293, 8.67, 10.356], [3.351, 9.247, 12.716], [2.032, 4.522, 6.048], [3.841, 6.973, 11.72], [6.538, 9.386, 10.181], [0.21, 8.219, 6.254], [8.606, 2.101, 9.646], [8.786, 9.761, 7.096], [3.685, 5.326, 9.842], [6.623, 9.384, 8.521], [3.448, 2.837, 9.266], [7.683, 5.137, 8.927], [3.646, 8.527, 11.306], [4.848, 4.446, 7.649], [6.923, 8.059, 6.171], [3.56, 4.6, 5.396], [10.315, 6.234, 9.743], [5.164, 4.65, 12.02], [0.083, 6.417, 8.16], [1.673, 9.992, 9.631], [8.781, 2.547, 8.121], [7.484, 8.252, 10.915], [2.58, 4.669, 12.194], [1.584, 0.81, 14.608], [2.045, 9.953, 15.317], [0.452, 0.403, 5.993], [0.669, 2.888, 11.791], [10.4, 6.648, 6.55], [6.131, 1.59, 6.674], [0.825, 5.135, 10.35], [9.075, 7.422, 13.114], [1.228, 3.154, 5.599], [1.015, 4.465, 11.837], [7.602, 1.926, 7.233], [0.953, 1.858, 6.56], [9.967, 7.437, 10.783], [5.069, 4.354, 6.042], [8.809, 5.653, 9.908], [4.996, 9.062, 10.575], [7.254, 2.957, 11.779], [2.431, 1.623, 7.169], [10.278, 2.245, 7.614], [0.291, 1.308, 11.864], [7.931, 1.642, 11.052], [3.51, 1.493, 8.361], [5.62, 2.829, 5.722], [5.017, 1.381, 7.827], [8.481, 7.148, 11.61], [6.683, 4.474, 11.489], [8.871, 6.285, 6.064], [3.833, 5.391, 11.462], [0.876, 0.508, 10.594], [7.275, 6.494, 6.405], [7.543, 5.78, 11.972], [10.285, 6.565, 13.801], [2.263, 4.556, 7.66], [8.531, 4.134, 7.989], [6.941, 0.382, 10.741], [10.399, 9.663, 6.926], [6.222, 5.468, 5.65], [3.064, 0.186, 9.17], [1.15, 7.396, 13.993], [7.186, 9.444, 6.986], [0.571, 1.284, 21.957], [4.001, 10.265, 25.592], [5.514, 1.569, 19.757], [4.744, 6.187, 16.354], [9.237, 2.619, 23.59], [7.497, 7.825, 25.546], [7.503, 10.268, 25.595], [5.748, 3.866, 25.174], [4.288, 5.452, 19.971], [7.5, 1.208, 24.069], [0.571, 8.99, 21.174], [7.667, 3.905, 21.422], [3.999, 2.572, 25.542], [2.842, 8.305, 14.366], [4.003, 6.453, 24.069], [9.25, 0.089, 23.781], [2.859, 1.871, 14.514], [3.998, 5.016, 25.6], [8.425, 9.403, 21.306], [2.243, 2.612, 23.589], [0.503, 5.012, 25.604], [9.245, 7.866, 23.589], [5.752, 0.09, 23.777], [1.397, 4.351, 15.194], [8.435, 1.184, 14.821], [3.999, 1.319, 22.015], [2.048, 3.682, 21.524], [7.525, 6.842, 21.963], [0.558, 1.705, 15.507], [5.753, 9.118, 25.167], [5.746, 2.616, 23.586], [2.178, 7.491, 21.343], [7.498, 5.017, 25.604], [9.267, 2.435, 21.418], [2.547, 2.336, 20.155], [0.493, 2.57, 25.545], [9.247, 3.867, 25.179], [7.665, 5.501, 20.242], [5.752, 5.337, 23.785], [4.24, 4.008, 21.454], [7.5, 6.456, 24.074], [5.97, 6.654, 19.973], [5.894, 9.531, 20.511], [2.254, 9.114, 25.167], [0.504, 6.45, 24.072], [3.678, 1.655, 18.575], [0.428, 6.674, 22.066], [2.259, 7.862, 23.582], [7.493, 2.574, 25.547], [4.007, 7.823, 25.54], [9.252, 5.34, 23.792], [5.747, 7.96, 21.521], [4.0, 1.204, 24.067], [2.331, 0.378, 21.278], [4.105, 6.741, 21.828], [3.964, 5.515, 18.057], [2.32, 5.451, 20.594], [0.509, 7.821, 25.539], [6.016, 4.178, 19.545], [2.252, 5.334, 23.782], [9.251, 9.119, 25.172], [2.412, 2.687, 17.36], [8.338, 4.721, 18.457], [0.501, 10.261, 25.598], [7.218, 0.276, 19.733], [5.766, 2.681, 21.433], [0.127, 3.855, 21.215], [2.248, 0.086, 23.778], [0.499, 1.202, 24.072], [2.249, 3.866, 25.175], [2.197, 0.033, 19.246], [5.753, 7.865, 23.582], [3.806, 10.393, 17.537], [8.872, 6.997, 17.512], [5.982, 7.751, 16.969], [9.626, 5.307, 16.967], [7.734, 2.262, 17.244], [9.219, 7.008, 20.119], [9.535, 3.636, 16.3], [9.137, 8.777, 17.296], [9.754, 6.097, 15.283], [3.282, 9.178, 21.508], [8.304, 9.006, 15.849], [8.785, 1.538, 19.766], [9.256, 1.69, 16.182], [7.351, 1.36, 21.911], [3.476, 8.137, 16.713], [2.292, 9.024, 17.988], [8.283, 9.267, 18.761], [0.561, 8.647, 17.388], [2.538, 7.795, 19.314], [6.383, 10.459, 17.703], [2.64, 3.32, 15.667], [0.6, 5.401, 17.738], [5.011, 2.661, 17.445], [4.13, 6.863, 14.622], [6.436, 4.997, 16.479], [4.054, 4.322, 15.527], [5.313, 9.408, 16.764], [9.636, 0.31, 17.211], [5.255, 9.789, 15.116], [6.563, 3.636, 17.706], [9.521, 8.067, 21.507]]}, "structure_after_r2SCAN": {"cell_angstrom": [10.5, 10.5, 31.0], "elements": "O O O O O O Si O O O O Si O Si O O O O O O Si Si O O O Si O O Si Si O O Si O O O Si Si O O O Si O Si O Si O O O O O Si Si Si O O Si Si O Si O Si O Si O O O Si O O O Si O O O Hf O O O Hf Hf Hf O O O Hf Hf O O O O O O O O O O O Hf O O Hf O Hf O Hf O O Hf Hf O O Hf O O Hf Hf Hf O O O O O Hf Hf Hf O O O O O O Hf O O O Hf Hf O O Hf Hf O O O O O Mo O O O Mo O O O O Mo O O Ta O O O O Mo O O O O O Mo O O Ta Mo", "tags": "1000110101101101010001000110101111010011010010111001100011011011001000101211222212112122121222211111122121122121211221122221211112122112111222121111111111111111111111111111111", "positions_angstrom": [[0.069, 5.381, 12.909], [0.661, 9.747, 8.372], [6.392, 0.08, 6.107], [7.056, 6.276, 7.996], [9.174, 1.207, 11.951], [6.542, 4.522, 9.856], [3.548, 4.322, 8.618], [0.962, 0.751, 13.128], [1.014, 5.761, 5.749], [2.242, 8.731, 10.403], [3.342, 9.326, 12.715], [2.032, 4.522, 6.048], [3.832, 7.03, 11.689], [6.508, 9.433, 10.173], [0.21, 8.219, 6.254], [8.603, 2.122, 9.651], [8.786, 9.761, 7.096], [3.677, 5.334, 9.841], [6.623, 9.384, 8.521], [3.448, 2.837, 9.266], [7.683, 5.137, 8.927], [3.624, 8.587, 11.306], [4.848, 4.446, 7.649], [6.923, 8.059, 6.171], [3.56, 4.6, 5.396], [10.292, 6.266, 9.739], [5.159, 4.715, 12.023], [0.083, 6.417, 8.16], [1.651, 10.043, 9.635], [8.781, 2.547, 8.121], [7.427, 8.293, 10.916], [2.584, 4.735, 12.23], [1.577, 1.1, 14.563], [2.052, 10.265, 15.314], [0.452, 0.403, 5.993], [0.606, 3.012, 11.784], [10.4, 6.648, 6.55], [6.131, 1.59, 6.674], [0.862, 5.256, 10.389], [9.042, 7.518, 13.101], [1.228, 3.154, 5.599], [1.014, 4.575, 11.866], [7.602, 1.926, 7.233], [0.953, 1.858, 6.56], [9.889, 7.49, 10.734], [5.069, 4.354, 6.042], [8.831, 5.591, 9.919], [4.962, 9.134, 10.566], [7.24, 3.002, 11.778], [2.431, 1.623, 7.169], [10.278, 2.245, 7.614], [0.274, 1.418, 11.83], [7.914, 1.683, 11.053], [3.51, 1.493, 8.361], [5.62, 2.829, 5.722], [5.017, 1.381, 7.827], [8.441, 7.212, 11.609], [6.674, 4.52, 11.485], [8.871, 6.285, 6.064], [3.825, 5.445, 11.456], [0.861, 0.612, 10.558], [7.275, 6.494, 6.405], [7.538, 5.828, 11.969], [10.256, 6.706, 13.822], [2.263, 4.556, 7.66], [8.531, 4.134, 7.989], [6.926, 0.423, 10.738], [10.399, 9.663, 6.926], [6.222, 5.468, 5.65], [3.064, 0.186, 9.17], [1.072, 7.611, 14.04], [7.186, 9.444, 6.986], [0.433, 1.581, 21.986], [3.867, 10.61, 25.625], [5.446, 1.918, 19.788], [4.777, 6.461, 16.3], [9.104, 2.963, 23.623], [7.364, 8.17, 25.579], [7.369, 10.612, 25.627], [5.615, 4.211, 25.207], [4.135, 5.847, 19.898], [7.366, 1.552, 24.102], [0.437, 9.275, 21.074], [7.548, 4.239, 21.441], [3.865, 2.917, 25.574], [2.746, 8.55, 14.396], [3.87, 6.797, 24.101], [9.116, 0.433, 23.813], [2.836, 2.171, 14.423], [3.864, 5.36, 25.633], [8.298, 9.717, 21.4], [2.11, 2.957, 23.622], [0.37, 5.357, 25.637], [9.112, 8.211, 23.622], [5.618, 0.434, 23.81], [1.481, 4.707, 15.217], [8.443, 1.474, 14.915], [3.863, 1.701, 22.04], [1.977, 4.026, 21.529], [7.369, 7.151, 21.994], [0.549, 2.029, 15.416], [5.619, 9.462, 25.199], [5.612, 2.96, 23.619], [2.071, 7.837, 21.389], [7.365, 5.362, 25.637], [9.162, 2.789, 21.456], [2.435, 2.68, 20.138], [0.36, 2.915, 25.578], [9.114, 4.212, 25.212], [7.505, 5.843, 20.265], [5.618, 5.681, 23.817], [4.144, 4.386, 21.398], [7.366, 6.8, 24.107], [5.818, 7.022, 19.988], [5.795, 9.855, 20.522], [2.12, 9.459, 25.2], [0.37, 6.794, 24.104], [3.626, 1.975, 18.581], [0.3, 7.023, 22.1], [2.126, 8.206, 23.615], [7.359, 2.919, 25.58], [3.874, 8.168, 25.573], [9.118, 5.685, 23.825], [5.604, 8.298, 21.551], [3.866, 1.548, 24.1], [2.217, 0.74, 21.297], [3.969, 7.078, 21.893], [3.916, 5.818, 17.968], [2.189, 5.806, 20.605], [0.375, 8.165, 25.571], [5.919, 4.556, 19.529], [2.118, 5.679, 23.814], [9.117, 9.464, 25.205], [2.43, 2.964, 17.3], [8.283, 5.084, 18.496], [0.368, 10.606, 25.63], [7.144, 0.597, 19.782], [5.654, 3.029, 21.452], [0.046, 4.187, 21.284], [2.114, 0.431, 23.811], [0.365, 1.547, 24.104], [2.116, 4.211, 25.207], [2.225, 0.326, 19.291], [5.619, 8.21, 23.615], [3.834, 10.687, 17.588], [8.902, 7.367, 17.524], [6.01, 8.044, 16.892], [9.624, 5.629, 17.061], [7.752, 2.602, 17.258], [9.046, 7.332, 20.14], [9.7, 3.909, 16.53], [9.215, 9.142, 17.386], [9.701, 6.27, 15.311], [3.142, 9.535, 21.58], [8.433, 9.42, 15.923], [8.677, 1.9, 19.807], [9.303, 2.006, 16.242], [7.231, 1.701, 21.951], [3.518, 8.469, 16.714], [2.388, 9.296, 18.068], [8.349, 9.675, 18.828], [0.634, 8.949, 17.528], [2.763, 8.064, 19.389], [6.395, 10.743, 17.76], [2.692, 3.608, 15.606], [0.608, 5.842, 17.795], [5.012, 2.938, 17.455], [4.065, 7.132, 14.626], [6.466, 5.265, 16.463], [4.134, 4.566, 15.473], [5.341, 9.717, 16.767], [9.772, 0.688, 17.309], [5.357, 10.181, 15.15], [6.539, 3.936, 17.725], [9.401, 8.38, 21.519]]}, "run_times": ["melt and quench of 2 cells with the learned potential PET-MAD, 64 runs (175 atoms): 2,414 to 6,155 s each on 4 vCPUs (AMD EPYC, Intel Xeon).", "r²SCAN relaxation, 128 runs (175 atoms): 132 to 1,248 s each on 16 vCPUs (AMD EPYC, Intel Xeon).", "HSE06 single point, 4 runs (175 atoms): 655 to 1,782 s each on 16 vCPUs (AMD EPYC, Intel Xeon)."]}